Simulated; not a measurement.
{"formula": "NaLiPdF5", "space_group": "C2/c", "property": "orbital make-up of the electronic states", "method": {"name": "r²SCAN, with Löwdin's projections of the states", "program": "our DFT code", "known_error": "In our tests on 61 crystals, our DFT code and VASP agreed within 0.05 eV on a centre and 1 point on a share nine times in ten, but another choice of orbitals often changes a share by 10 to 60% of itself, and typically moves a centre by 0.1 eV, or by 0.3 for an early metal's d and 0.7 for a metal's p."}, "notes": ["Our DFT code projects the states on free atoms' orbitals, made orthogonal by Löwdin's method, and our own script averages over energy, so counts and shares are approximate.", "A shell's centre is the mean energy of the middle 80% of its filled states, over all its element's atoms, and its marks are the means around their 10% and 90% points. Its count includes its share of the bonds, so a formally empty shell has one too.", "What a shell has below the lowest energy that is counted, as in the 2s bands of N, O and F, is left out, so its count can be short.", "Energies are from the valence-band top, and states are counted down to −12 eV. A shell may have gaps between its marks, so its centre is a mean and needn't be a level. Weight in a distant band can pull a mark far out, and the centre too.", "The shares of the highest filled and the lowest empty state are means over any states that are degenerate with them. Those within 0.3 eV can differ, since a flatter band nearby can outweigh that state.", "The rest of the states lies in shells that aren't named, such as most elements' outer s, or in no orbital, as between the atoms. Most metals' empty p shells aren't projected on, so their neighbours' counts and shares take in part of that weight.", "The remaining notes are on the crystal's structure and ground state.", "r²SCAN can choose the wrong magnetic order, or give one to a crystal that really has none."], "caution": "The crystal's structure or ground state is in some doubt; see the notes after the results.", "structure": {"cell": {"a": 6.685, "b": 8.991, "c": 7.776, "beta": 114.07}, "sites": [["Na", "4e", 0, 0.0903, 0.25], ["Li", "4e", 0, 0.4447, 0.25], ["Pd", "4c", 0.25, 0.25, 0], ["F", "4e", 0, 0.8395, 0.25], ["F", "8f", 0.0182, 0.3075, 0.0788], ["F", "8f", 0.2528, 0.0562, 0.1195]], "relaxed_in": "r²SCAN", "starting_structure": "a calculated one from the Alexandria database"}, "values": {"filled_shells": {"Pd 4d": {"electrons_per_atom": 7.9, "centre_eV": -3.23, "lower_mark_eV": -6.4, "upper_mark_eV": -1.0}, "F 2p": {"electrons_per_atom": 5.7, "centre_eV": -4.18, "lower_mark_eV": -6.0, "upper_mark_eV": -2.4}}, "shares_within_0.3_eV_of_the_valence_band_top_percent": {"Pd 4d": 56, "F 2p": 39, "the rest": 5}, "shares_within_0.3_eV_of_the_conduction_band_bottom_percent": {"Pd 4d": 55, "F 2p": 40, "the rest": 5}, "shares_of_the_highest_filled_state_percent": {"Pd 4d": 53, "F 2p": 43, "the rest": 4}, "shares_of_the_lowest_empty_state_percent": {"Pd 4d": 56, "F 2p": 38, "the rest": 5}}, "ground_state": {"method": "r²SCAN", "program": "our DFT code", "energy_above_hull_meV_per_atom": 28, "magnetic_order": "antiferromagnetic"}, "notes_on_the_results": {"notes": ["The remaining notes are on the crystal's structure and ground state.", "Without a U, the gap in r²SCAN of a compound with moments on an open d shell can be several times too narrow."]}, "run_times": {"this_property": ["Our DFT code, r²SCAN single point with density of states (32 atoms, 48 k-points, 504-point k-mesh for the density of states, spin-polarised): 2.4 min on 16 vCPUs (Intel Xeon)."]}}